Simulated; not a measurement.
{"material": "amorphous AlScO₃ on In₂AsP", "family": "amorphous insulators on silicon, germanium and other cubic channels", "design": {"channel": "In2AsP", "host": "Al", "guest": "Sc", "share": 0.5, "nitrogen": 0}, "what": "one periodic stack of amorphous AlScO₃ and In₂AsP(001), with two interfaces", "formula": "Al33In48Sc33As20O111P20", "method": "A stack is periodic, with two abrupt interfaces on In₂AsP(001), and has no native oxide, interlayer, hydrogen or fixed charge. Both of the channel's faces end in In. The insulator has just enough extra anions to take the electrons of the faces' cut bonds. The channel is an unstrained, ordered cell of eight atoms, and not a random alloy. The insulator was melted and quenched between the faces by the learned potential PET-MAD, with every mass set to 25 u, under restraints that keep the channel whole, its back bonds free of anions, the anions apart and the film unpolarised. Then r²SCAN relaxed it for up to about eight steps at one k-point, with the channel's inner planes held, and lined up the two sides by the potentials at their atoms. The insulator's edges are medians over 6 cells of the glass alone, which PET-MAD quenched and r²SCAN relaxed. They are from PBE0 with 1/ε∞ of exact exchange, in one snapshot of PET-MAD's zero-point and 300 K vibrations. The channel's edges are HSE06's at r²SCAN's lattice, with the valence edge raised as spin–orbit coupling raises r²SCAN's. The code is our DFT code, but for the channel's lattice and spin–orbit shift and the glass's ε∞, which are VASP's.", "check_against_measurements": {"summary": "This method failed its check, against internal photoemission from one group on 12 channels and photoemission from seven groups on silicon. Between channels, a change in the insulator's conduction edge over the channel's valence edge was 0.68 eV off (root mean square), where 0.5 was allowed and predicting no change gives 0.70. A change of insulator was 0.69 eV off for electrons, against 0.64, and 0.87 for holes, against 0.92. Without silica, both were about twice as far off as predicting no change. Against internal photoemission, the conduction edges of insulators other than silica lay 0.5 eV too low on silicon, on average, and 0.5 eV too high on germanium. Barriers for holes were 0.7 eV too high on average, and Al₂O₃'s and HfO₂'s on silicon 0.9 to 2.3 eV too high. Nine of the alloy channels weren't compared, SiGe among them. The channel's gap, which the barrier for electrons subtracts, is unchecked, as are the density, the permittivity and the bonds.", "properties": {}}, "caveats": ["The potential feels no long-range field, and it sets where the ions near the interface end up, and so the interface's dipole. Melting eight pairs again in r²SCAN moved their mean barriers by up to 0.7 eV, and the standard errors leave that out.", "A stack has a gap if r²SCAN gives it over 0.3 eV at its one k-point. The others are averaged in, and the mean is unsound if they are the majority.", "By our own rule, a cell is partly crystallised if its cations' strongest Bragg peak is over half a perfect crystal's. Glassy ones have 0.15 to 0.4 of it, and some lie between.", "The hybrid's gaps of these glasses can miss those of real films by about 2 eV either way. Silica's is 9.9 eV against a measured 8.9 (Afanas'ev and Stesmans, 2000)."], "this_stack": {"electron_barrier_ev": 3.333, "hole_barrier_ev": 2.454, "r2scan_gap_at_one_k_point_ev": 1.238}, "mean_of_all_stacks": {"electron_barrier_ev": 3.241, "hole_barrier_ev": 2.546, "percent_with_a_gap": 100.0}, "partly_crystallised": false, "strongest_bragg_peak_of_the_cations": 0.152, "mean_atom_of_the_channel_faces": {"bonds_to_insulator_anions": 2.438, "bonds_to_insulator_cations": 0.312, "bonds_along_the_face": 0.0, "share_with_under_four_bonds": 0.0}, "largest_force_left_ev_angstrom": 0.105, "quench_ps": 13.8, "structure_from_learned_potential": {"lattice_angstrom": [[12.012, 0.0, 0.0], [0.0, 12.012, 0.0], [0.0, 0.0, 32.813]], "sites_fractional": [["In", 0.0186, 0.019, 0.4573], ["In", 0.2473, 0.2631, 0.444], ["In", 0.993, 0.4947, 0.445], ["In", 0.2002, 0.7051, 0.4602], ["In", 0.5422, 0.0436, 0.4596], ["In", 0.7804, 0.2839, 0.4614], ["In", 0.457, 0.4601, 0.4743], ["In", 0.7544, 0.7983, 0.4686], ["P", 0.1256, 0.3827, 0.4018], ["As", 0.3941, 0.1336, 0.4095], ["P", 0.1226, 0.8671, 0.4152], ["As", 0.373, 0.6165, 0.4211], ["P", 0.6209, 0.3833, 0.4209], ["As", 0.8759, 0.1324, 0.4139], ["P", 0.6298, 0.8871, 0.4141], ["As", 0.8612, 0.6431, 0.4146], ["In", 0.0027, 0.2469, 0.3638], ["In", 0.2496, 0.9997, 0.3691], ["In", 0.0009, 0.7477, 0.3666], ["In", 0.2564, 0.5102, 0.3642], ["In", 0.5175, 0.2618, 0.366], ["In", 0.7499, 0.0036, 0.3659], ["In", 0.5054, 0.7505, 0.3695], ["In", 0.7427, 0.5065, 0.369], ["P", 0.125, 0.125, 0.3203], ["As", 0.375, 0.375, 0.3203], ["P", 0.125, 0.625, 0.3203], ["As", 0.375, 0.875, 0.3203], ["P", 0.625, 0.125, 0.3203], ["As", 0.875, 0.375, 0.3203], ["P", 0.625, 0.625, 0.3203], ["As", 0.875, 0.875, 0.3203], ["In", 0.004, 0.0, 0.2745], ["In", 0.246, 0.25, 0.2745], ["In", 0.004, 0.5, 0.2745], ["In", 0.246, 0.75, 0.2745], ["In", 0.504, 0.0, 0.2745], ["In", 0.746, 0.25, 0.2745], ["In", 0.504, 0.5, 0.2745], ["In", 0.746, 0.75, 0.2745], ["P", 0.125, 0.375, 0.2288], ["As", 0.375, 0.125, 0.2288], ["P", 0.125, 0.875, 0.2288], ["As", 0.375, 0.625, 0.2288], ["P", 0.625, 0.375, 0.2288], ["As", 0.875, 0.125, 0.2288], ["P", 0.625, 0.875, 0.2288], ["As", 0.875, 0.625, 0.2288], ["In", 0.004, 0.25, 0.183], ["In", 0.246, 0.0, 0.183], ["In", 0.004, 0.75, 0.183], ["In", 0.246, 0.5, 0.183], ["In", 0.504, 0.25, 0.183], ["In", 0.746, 0.0, 0.183], ["In", 0.504, 0.75, 0.183], ["In", 0.746, 0.5, 0.183], ["P", 0.125, 0.125, 0.1373], ["As", 0.375, 0.375, 0.1373], ["P", 0.125, 0.625, 0.1373], ["As", 0.375, 0.875, 0.1373], ["P", 0.625, 0.125, 0.1373], ["As", 0.875, 0.375, 0.1373], ["P", 0.625, 0.625, 0.1373], ["As", 0.875, 0.875, 0.1373], ["In", 0.0053, 0.0059, 0.0897], ["In", 0.2497, 0.2406, 0.0899], ["In", 0.0169, 0.485, 0.0915], ["In", 0.253, 0.7452, 0.0925], ["In", 0.5069, 0.9994, 0.0911], ["In", 0.7582, 0.2447, 0.09], ["In", 0.5095, 0.4992, 0.0942], ["In", 0.7436, 0.7565, 0.0911], ["P", 0.1319, 0.3606, 0.0421], ["As", 0.3874, 0.1219, 0.0395], ["P", 0.1472, 0.883, 0.0471], ["As", 0.406, 0.6429, 0.0475], ["P", 0.6412, 0.3881, 0.0501], ["As", 0.9021, 0.1433, 0.0388], ["P", 0.6459, 0.9019, 0.0453], ["As", 0.8922, 0.6296, 0.0504], ["In", 0.0286, 0.2426, 0.9724], ["In", 0.3025, 0.9524, 0.9967], ["In", 0.0004, 0.7807, 0.009], ["In", 0.2939, 0.4775, 0.0196], ["In", 0.5294, 0.2623, 0.0035], ["In", 0.7717, 0.0362, 0.9888], ["In", 0.5445, 0.7703, 0.999], ["In", 0.7516, 0.5321, 0.0045], ["O", 0.5155, 0.9505, 0.7058], ["O", 0.8042, 0.9555, 0.7028], ["O", 0.8184, 0.9698, 0.8408], ["O", 0.1527, 0.0971, 0.6169], ["Al", 0.9715, 0.8995, 0.5418], ["O", 0.7421, 0.6879, 0.513], ["O", 0.9963, 0.8475, 0.8039], ["O", 0.695, 0.1377, 0.5692], ["O", 0.1997, 0.7311, 0.5226], ["Sc", 0.2454, 0.0527, 0.5102], ["O", 0.3589, 0.4388, 0.7264], ["O", 0.2617, 0.5349, 0.9604], ["O", 0.1124, 0.4106, 0.552], ["Al", 0.2118, 0.8229, 0.6934], ["O", 0.9515, 0.5373, 0.9017], ["Sc", 0.1518, 0.4393, 0.6204], ["Sc", 0.2085, 0.64, 0.8419], ["O", 0.7633, 0.6142, 0.6156], ["Al", 0.2362, 0.2357, 0.9008], ["Sc", 0.6341, 0.667, 0.6521], ["Al", 0.2876, 0.8051, 0.5525], ["Sc", 0.673, 0.8687, 0.713], ["O", 0.6293, 0.8521, 0.6494], ["Al", 0.3676, 0.4526, 0.9383], ["Sc", 0.1027, 0.5554, 0.9394], ["Al", 0.6373, 0.4365, 0.7849], ["Sc", 0.7772, 0.5763, 0.7355], ["Sc", 0.9392, 0.0067, 0.7978], ["O", 0.1555, 0.1519, 0.9368], ["Sc", 0.078, 0.6116, 0.5457], ["Sc", 0.9774, 0.7021, 0.6935], ["Al", 0.0684, 0.102, 0.5688], ["Sc", 0.87, 0.0565, 0.8912], ["O", 0.8741, 0.7582, 0.9126], ["O", 0.616, 0.7731, 0.838], ["O", 0.7192, 0.5935, 0.8787], ["Sc", 0.8219, 0.6823, 0.5628], ["Sc", 0.7486, 0.2712, 0.9314], ["Sc", 0.9901, 0.4153, 0.6974], ["Sc", 0.4519, 0.4188, 0.5831], ["Sc", 0.5026, 0.9924, 0.6464], ["Al", 0.6886, 0.1863, 0.6201], ["O", 0.8561, 0.685, 0.8328], ["O", 0.3164, 0.6378, 0.7556], ["Al", 0.781, 0.8168, 0.9488], ["Al", 0.6322, 0.2475, 0.8498], ["Al", 0.0284, 0.4647, 0.7812], ["O", 0.4656, 0.5108, 0.9042], ["Sc", 0.4334, 0.1071, 0.8347], ["O", 0.6762, 0.4302, 0.7341], ["O", 0.4922, 0.532, 0.5291], ["O", 0.0619, 0.5566, 0.677], ["O", 0.7029, 0.324, 0.8103], ["O", 0.0665, 0.7209, 0.9543], ["O", 0.817, 0.4844, 0.6791], ["O", 0.9858, 0.3857, 0.6308], ["Al", 0.4875, 0.6577, 0.5571], ["O", 0.4649, 0.9312, 0.8603], ["Sc", 0.921, 0.2245, 0.6322], ["Sc", 0.7411, 0.0076, 0.5348], ["Al", 0.3071, 0.78, 0.7665], ["Sc", 0.209, 0.5818, 0.7081], ["O", 0.6573, 0.2439, 0.6916], ["Al", 0.7494, 0.3575, 0.6963], ["O", 0.6267, 0.9376, 0.773], ["O", 0.2901, 0.7946, 0.6053], ["Sc", 0.8382, 0.4705, 0.6179], ["O", 0.0913, 0.585, 0.4837], ["Sc", 0.2894, 0.2045, 0.6379], ["Sc", 0.6288, 0.495, 0.9126], ["O", 0.1197, 0.7378, 0.7207], ["O", 0.6284, 0.3408, 0.8935], ["O", 0.8634, 0.1351, 0.7682], ["O", 0.8787, 0.2787, 0.6948], ["O", 0.5981, 0.7147, 0.5845], ["O", 0.7714, 0.3224, 0.5242], ["O", 0.7818, 0.205, 0.8716], ["Al", 0.1257, 0.8785, 0.8284], ["Al", 0.6528, 0.2427, 0.535], ["Sc", 0.8626, 0.2475, 0.8166], ["O", 0.0043, 0.9536, 0.9187], ["Sc", 0.155, 0.1408, 0.8286], ["O", 0.888, 0.1729, 0.9414], ["Al", 0.1148, 0.0544, 0.6683], ["O", 0.6201, 0.9214, 0.5086], ["Sc", 0.3666, 0.8636, 0.9056], ["Al", 0.47, 0.7966, 0.8356], ["O", 0.6028, 0.1017, 0.8427], ["Al", 0.2272, 0.3227, 0.5418], ["Sc", 0.8748, 0.9453, 0.6374], ["O", 0.3276, 0.3449, 0.9064], ["Sc", 0.2462, 0.2874, 0.7247], ["O", 0.6973, 0.5713, 0.7911], ["O", 0.702, 0.7056, 0.7064], ["O", 0.7372, 0.4344, 0.9543], ["O", 0.1598, 0.9888, 0.8623], ["O", 0.4268, 0.8528, 0.9641], ["Sc", 0.0482, 0.4124, 0.8755], ["O", 0.1881, 0.1796, 0.5427], ["O", 0.9753, 0.7549, 0.5501], ["Al", 0.483, 0.9447, 0.7576], ["O", 0.5506, 0.1507, 0.6349], ["O", 0.9709, 0.2135, 0.5719], ["Al", 0.4208, 0.4802, 0.6771], ["O", 0.255, 0.948, 0.559], ["O", 0.4039, 0.5944, 0.5946], ["O", 0.4427, 0.815, 0.7829], ["O", 0.4998, 0.4709, 0.7984], ["O", 0.2, 0.1065, 0.7065], ["O", 0.2811, 0.8951, 0.7331], ["O", 0.6579, 0.1831, 0.9709], ["O", 0.5152, 0.5868, 0.6762], ["Al", 0.0183, 0.8051, 0.9127], ["O", 0.0717, 0.9991, 0.5199], ["O", 0.8676, 0.9294, 0.5018], ["O", 0.6585, 0.1489, 0.4908], ["O", 0.3851, 0.2281, 0.6894], ["O", 0.2252, 0.7884, 0.8088], ["O", 0.0626, 0.3854, 0.9402], ["O", 0.9736, 0.9871, 0.5858], ["Al", 0.2492, 0.9428, 0.6138], ["O", 0.5379, 0.3122, 0.5531], ["O", 0.2351, 0.1958, 0.7768], ["O", 0.1366, 0.2764, 0.8654], ["O", 0.9746, 0.0812, 0.6711], ["O", 0.167, 0.5975, 0.5974], ["O", 0.9285, 0.8021, 0.6521], ["O", 0.1288, 0.0064, 0.7869], ["O", 0.7664, 0.3156, 0.6199], ["Sc", 0.8276, 0.1168, 0.7077], ["O", 0.682, 0.7058, 0.9651], ["O", 0.9766, 0.122, 0.8401], ["O", 0.1639, 0.5328, 0.885], ["O", 0.1008, 0.7704, 0.8708], ["Al", 0.8618, 0.6344, 0.8838], ["O", 0.3035, 0.1389, 0.869], ["O", 0.897, 0.6959, 0.7477], ["O", 0.7707, 0.8887, 0.5804], ["O", 0.9148, 0.4729, 0.7482], ["O", 0.9422, 0.3585, 0.4784], ["O", 0.4889, 0.3794, 0.645], ["O", 0.9154, 0.5263, 0.5614], ["O", 0.975, 0.3745, 0.8199], ["O", 0.7522, 0.9568, 0.931], ["Sc", 0.6589, 0.9499, 0.8323], ["Al", 0.1377, 0.0155, 0.9142], ["O", 0.4125, 0.0093, 0.5036], ["O", 0.4258, 0.782, 0.5343], ["O", 0.0632, 0.5968, 0.8035], ["O", 0.4825, 0.2698, 0.8374], ["O", 0.2401, 0.9358, 0.938], ["Al", 0.6378, 0.8488, 0.5963], ["O", 0.1257, 0.4173, 0.7423], ["O", 0.7911, 0.105, 0.6421], ["Al", 0.4897, 0.9169, 0.534], ["O", 0.1593, 0.9159, 0.6575], ["Al", 0.9616, 0.7078, 0.7954], ["O", 0.3495, 0.0317, 0.6348], ["Al", 0.2456, 0.0475, 0.7545], ["Al", 0.2903, 0.649, 0.6244], ["Sc", 0.9421, 0.3614, 0.5391], ["O", 0.299, 0.3375, 0.59], ["Al", 0.3756, 0.5122, 0.7737], ["O", 0.1773, 0.3056, 0.6651], ["Al", 0.5206, 0.2537, 0.6722], ["O", 0.4234, 0.393, 0.9835], ["O", 0.2868, 0.5114, 0.6554], ["Sc", 0.4121, 0.4114, 0.8532], ["O", 0.298, 0.4972, 0.8197], ["O", 0.3887, 0.0417, 0.7784], ["Al", 0.7086, 0.6632, 0.8306], ["O", 0.5309, 0.9433, 0.5844], ["O", 0.3116, 0.3495, 0.4969], ["O", 0.3712, 0.732, 0.868], ["O", 0.8589, 0.8626, 0.9912], ["O", 0.1726, 0.1107, 0.4594], ["O", 0.2851, 0.7095, 0.6746]]}, "structure_after_r2scan": {"lattice_angstrom": [[12.012, 0.0, 0.0], [0.0, 12.012, 0.0], [0.0, 0.0, 32.813]], "sites_fractional": [["In", 0.0078, 0.0091, 0.4521], ["In", 0.2301, 0.2575, 0.4431], ["In", 0.9765, 0.4822, 0.4436], ["In", 0.1902, 0.6864, 0.4601], ["In", 0.5172, 0.0332, 0.4587], ["In", 0.7609, 0.2714, 0.4596], ["In", 0.4549, 0.4178, 0.4818], ["In", 0.7214, 0.7956, 0.4706], ["P", 0.114, 0.3788, 0.3999], ["As", 0.3813, 0.134, 0.4083], ["P", 0.1193, 0.857, 0.4146], ["As", 0.37, 0.5994, 0.4245], ["P", 0.6109, 0.3793, 0.4202], ["As", 0.8634, 0.1249, 0.4126], ["P", 0.6122, 0.8819, 0.4125], ["As", 0.8505, 0.6416, 0.4167], ["In", 0.9943, 0.2387, 0.3635], ["In", 0.2432, 0.9936, 0.3693], ["In", 0.9935, 0.7403, 0.3671], ["In", 0.2531, 0.5074, 0.3654], ["In", 0.5129, 0.2575, 0.3658], ["In", 0.7406, 0.9945, 0.3658], ["In", 0.492, 0.7384, 0.3707], ["In", 0.7395, 0.5049, 0.3695], ["P", 0.125, 0.125, 0.3203], ["As", 0.375, 0.375, 0.3203], ["P", 0.125, 0.625, 0.3203], ["As", 0.375, 0.875, 0.3203], ["P", 0.625, 0.125, 0.3203], ["As", 0.875, 0.375, 0.3203], ["P", 0.625, 0.625, 0.3203], ["As", 0.875, 0.875, 0.3203], ["In", 0.004, 0.0, 0.2745], ["In", 0.246, 0.25, 0.2745], ["In", 0.004, 0.5, 0.2745], ["In", 0.246, 0.75, 0.2745], ["In", 0.504, 0.0, 0.2745], ["In", 0.746, 0.25, 0.2745], ["In", 0.504, 0.5, 0.2745], ["In", 0.746, 0.75, 0.2745], ["P", 0.125, 0.375, 0.2288], ["As", 0.375, 0.125, 0.2288], ["P", 0.125, 0.875, 0.2288], ["As", 0.375, 0.625, 0.2288], ["P", 0.625, 0.375, 0.2288], ["As", 0.875, 0.125, 0.2288], ["P", 0.625, 0.875, 0.2288], ["As", 0.875, 0.625, 0.2288], ["In", 0.004, 0.25, 0.183], ["In", 0.246, 0.0, 0.183], ["In", 0.004, 0.75, 0.183], ["In", 0.246, 0.5, 0.183], ["In", 0.504, 0.25, 0.183], ["In", 0.746, 0.0, 0.183], ["In", 0.504, 0.75, 0.183], ["In", 0.746, 0.5, 0.183], ["P", 0.125, 0.125, 0.1373], ["As", 0.375, 0.375, 0.1373], ["P", 0.125, 0.625, 0.1373], ["As", 0.375, 0.875, 0.1373], ["P", 0.625, 0.125, 0.1373], ["As", 0.875, 0.375, 0.1373], ["P", 0.625, 0.625, 0.1373], ["As", 0.875, 0.875, 0.1373], ["In", 0.0045, 0.0055, 0.0894], ["In", 0.246, 0.2429, 0.0896], ["In", 0.015, 0.4861, 0.0911], ["In", 0.2488, 0.7472, 0.0922], ["In", 0.5022, 0.0024, 0.0901], ["In", 0.7533, 0.2489, 0.0893], ["In", 0.5063, 0.501, 0.0941], ["In", 0.7436, 0.7544, 0.0898], ["P", 0.1227, 0.3571, 0.0422], ["As", 0.3732, 0.1158, 0.0379], ["P", 0.1351, 0.8759, 0.0451], ["As", 0.3946, 0.6373, 0.0465], ["P", 0.6299, 0.3857, 0.0484], ["As", 0.8904, 0.1351, 0.0382], ["P", 0.6381, 0.8984, 0.0448], ["As", 0.8785, 0.6163, 0.0477], ["In", 0.9993, 0.2194, 0.9711], ["In", 0.286, 0.9444, 0.994], ["In", 0.9858, 0.7698, 0.0078], ["In", 0.2824, 0.4731, 0.0177], ["In", 0.5132, 0.2586, 0.0031], ["In", 0.7555, 0.0269, 0.9875], ["In", 0.5263, 0.7677, 0.0009], ["In", 0.7291, 0.5313, 0.9996], ["O", 0.477, 0.9384, 0.7047], ["O", 0.7682, 0.9368, 0.6996], ["O", 0.7806, 0.9497, 0.8399], ["O", 0.114, 0.0809, 0.6146], ["Al", 0.9373, 0.8897, 0.5378], ["O", 0.704, 0.6803, 0.5133], ["O", 0.9576, 0.8258, 0.8027], ["O", 0.6486, 0.1331, 0.5688], ["O", 0.1634, 0.7247, 0.5211], ["Sc", 0.2169, 0.0441, 0.5095], ["O", 0.316, 0.4216, 0.723], ["O", 0.232, 0.515, 0.9585], ["O", 0.0751, 0.3966, 0.5516], ["Al", 0.1653, 0.8086, 0.6922], ["O", 0.9157, 0.5165, 0.9016], ["Sc", 0.1084, 0.4261, 0.6177], ["Sc", 0.1675, 0.6189, 0.8395], ["O", 0.7238, 0.6026, 0.6138], ["Al", 0.1998, 0.213, 0.8996], ["Sc", 0.5939, 0.652, 0.6513], ["Al", 0.2509, 0.7967, 0.5515], ["Sc", 0.6344, 0.8529, 0.7117], ["O", 0.5895, 0.837, 0.6496], ["Al", 0.335, 0.4325, 0.935], ["Sc", 0.0705, 0.5333, 0.9387], ["Al", 0.5952, 0.4129, 0.7847], ["Sc", 0.7336, 0.5571, 0.7357], ["Sc", 0.9009, 0.9853, 0.797], ["O", 0.1229, 0.1278, 0.9355], ["Sc", 0.042, 0.6045, 0.5428], ["Sc", 0.9297, 0.6873, 0.6919], ["Al", 0.0316, 0.0883, 0.5661], ["Sc", 0.8365, 0.0358, 0.8899], ["O", 0.8422, 0.7367, 0.9125], ["O", 0.5781, 0.7518, 0.8359], ["O", 0.6799, 0.5733, 0.8796], ["Sc", 0.7882, 0.6712, 0.5621], ["Sc", 0.722, 0.256, 0.9303], ["Sc", 0.9482, 0.3979, 0.6961], ["Sc", 0.4085, 0.4137, 0.5785], ["Sc", 0.4617, 0.9807, 0.6454], ["Al", 0.6468, 0.1792, 0.6213], ["O", 0.8167, 0.6619, 0.8328], ["O", 0.2751, 0.6201, 0.753], ["Al", 0.7596, 0.803, 0.9501], ["Al", 0.5959, 0.2252, 0.8502], ["Al", 0.9861, 0.4441, 0.7798], ["O", 0.4263, 0.4867, 0.8977], ["Sc", 0.3978, 0.0867, 0.8336], ["O", 0.6352, 0.4058, 0.7342], ["O", 0.4594, 0.526, 0.5296], ["O", 0.0144, 0.5422, 0.6762], ["O", 0.6637, 0.3025, 0.8103], ["O", 0.0391, 0.7003, 0.9525], ["O", 0.7728, 0.4702, 0.6779], ["O", 0.9454, 0.372, 0.629], ["Al", 0.4461, 0.6495, 0.5568], ["O", 0.4304, 0.9106, 0.8579], ["Sc", 0.8792, 0.2112, 0.6284], ["Sc", 0.7049, 0.9996, 0.5365], ["Al", 0.2692, 0.7622, 0.7644], ["Sc", 0.162, 0.5687, 0.7063], ["O", 0.6139, 0.2445, 0.6784], ["Al", 0.7092, 0.3436, 0.6951], ["O", 0.5886, 0.921, 0.7718], ["O", 0.2493, 0.7824, 0.604], ["Sc", 0.8, 0.4595, 0.6165], ["O", 0.0761, 0.5687, 0.4826], ["Sc", 0.2481, 0.1912, 0.6339], ["Sc", 0.5875, 0.469, 0.9117], ["O", 0.0719, 0.7237, 0.7188], ["O", 0.5935, 0.3146, 0.8945], ["O", 0.8281, 0.114, 0.7666], ["O", 0.8351, 0.2622, 0.6926], ["O", 0.5525, 0.7024, 0.5863], ["O", 0.7407, 0.3122, 0.5217], ["O", 0.7485, 0.1846, 0.8709], ["Al", 0.088, 0.8571, 0.8266], ["Al", 0.6208, 0.2338, 0.5315], ["Sc", 0.8249, 0.2263, 0.8153], ["O", 0.9741, 0.9298, 0.918], ["Sc", 0.1166, 0.1201, 0.8271], ["O", 0.8568, 0.1488, 0.9406], ["Al", 0.0768, 0.0411, 0.6662], ["O", 0.5862, 0.9122, 0.5085], ["Sc", 0.3402, 0.8415, 0.9049], ["Al", 0.4327, 0.7762, 0.833], ["O", 0.567, 0.0806, 0.8432], ["Al", 0.1892, 0.3098, 0.5402], ["Sc", 0.8347, 0.9288, 0.6343], ["O", 0.2905, 0.3215, 0.906], ["Sc", 0.2036, 0.269, 0.7222], ["O", 0.6546, 0.5477, 0.7916], ["O", 0.6621, 0.6885, 0.7057], ["O", 0.7041, 0.4205, 0.9525], ["O", 0.1216, 0.9671, 0.8605], ["O", 0.4089, 0.8424, 0.9628], ["Sc", 0.0109, 0.3913, 0.8747], ["O", 0.1518, 0.1674, 0.5421], ["O", 0.9385, 0.7454, 0.546], ["Al", 0.4456, 0.9285, 0.7563], ["O", 0.5025, 0.1394, 0.63], ["O", 0.9343, 0.1996, 0.5692], ["Al", 0.3746, 0.4676, 0.6741], ["O", 0.2196, 0.9392, 0.5581], ["O", 0.3555, 0.5806, 0.5914], ["O", 0.4045, 0.7976, 0.7805], ["O", 0.4555, 0.4461, 0.7954], ["O", 0.1594, 0.0906, 0.7054], ["O", 0.2387, 0.8773, 0.7315], ["O", 0.6379, 0.1706, 0.9718], ["O", 0.4708, 0.5723, 0.6735], ["Al", 0.9861, 0.7822, 0.9113], ["O", 0.0386, 0.9887, 0.5165], ["O", 0.8266, 0.921, 0.5022], ["O", 0.6353, 0.1368, 0.4888], ["O", 0.3423, 0.2165, 0.6855], ["O", 0.1878, 0.7678, 0.8068], ["O", 0.0275, 0.3634, 0.9394], ["O", 0.9345, 0.9748, 0.5822], ["Al", 0.2078, 0.9303, 0.6127], ["O", 0.499, 0.3135, 0.5363], ["O", 0.1942, 0.1778, 0.7749], ["O", 0.098, 0.254, 0.8651], ["O", 0.937, 0.0676, 0.668], ["O", 0.122, 0.5866, 0.5959], ["O", 0.888, 0.7844, 0.6479], ["O", 0.09, 0.9859, 0.7854], ["O", 0.7338, 0.3036, 0.6132], ["Sc", 0.8024, 0.0956, 0.7057], ["O", 0.6636, 0.693, 0.9688], ["O", 0.9387, 0.1017, 0.8385], ["O", 0.128, 0.5105, 0.8835], ["O", 0.0639, 0.7473, 0.8684], ["Al", 0.8238, 0.6128, 0.8842], ["O", 0.2656, 0.1183, 0.8667], ["O", 0.8537, 0.6753, 0.7474], ["O", 0.7296, 0.8767, 0.5814], ["O", 0.871, 0.4506, 0.7474], ["O", 0.9181, 0.3494, 0.4774], ["O", 0.4411, 0.3709, 0.6388], ["O", 0.8798, 0.5173, 0.56], ["O", 0.9372, 0.3536, 0.819], ["O", 0.7243, 0.9391, 0.9313], ["Sc", 0.6209, 0.9288, 0.8315], ["Al", 0.1072, 0.9912, 0.9128], ["O", 0.3817, 0.0016, 0.5021], ["O", 0.3888, 0.7738, 0.5331], ["O", 0.0223, 0.5763, 0.8016], ["O", 0.447, 0.2488, 0.8368], ["O", 0.2156, 0.9175, 0.9363], ["Al", 0.5972, 0.8352, 0.5968], ["O", 0.0817, 0.3981, 0.7399], ["O", 0.7502, 0.0915, 0.6402], ["Al", 0.4551, 0.9079, 0.5331], ["O", 0.1167, 0.9018, 0.6558], ["Al", 0.9204, 0.6867, 0.7948], ["O", 0.3083, 0.0175, 0.6343], ["Al", 0.2063, 0.0296, 0.7531], ["Al", 0.2443, 0.6369, 0.6227], ["Sc", 0.9067, 0.3514, 0.5383], ["O", 0.2624, 0.3256, 0.5876], ["Al", 0.3332, 0.493, 0.7706], ["O", 0.1352, 0.2881, 0.6619], ["Al", 0.4728, 0.2459, 0.6657], ["O", 0.4106, 0.3893, 0.9791], ["O", 0.2402, 0.4987, 0.6533], ["Sc", 0.3665, 0.3878, 0.8496], ["O", 0.2539, 0.4765, 0.816], ["O", 0.3499, 0.024, 0.777], ["Al", 0.6694, 0.64, 0.831], ["O", 0.493, 0.9311, 0.5839], ["O", 0.2805, 0.3363, 0.4981], ["O", 0.3369, 0.7124, 0.8665], ["O", 0.8439, 0.8518, 0.9901], ["O", 0.155, 0.1055, 0.4577], ["O", 0.2371, 0.6953, 0.6728]]}, "definitions": "The barrier for holes is the channel's valence edge less the insulator's, and that for electrons is the insulator's conduction edge less the channel's. By our own rule, the glass's valence edge passes over one filled level for every 20 anions, which in oxides usually puts it 0.2 to 0.7 eV under the highest, and with nitrogen can put it further. Its conduction edge passes over up to as many empty levels that are spread over fewer than ten atoms.", "run_times": ["r²SCAN and HSE06 on the channel's crystal in our DFT code (8 atoms): 118 s on 16 vCPUs (AMD EPYC).", "melt, quench and vibrations of the glass with PET-MAD, 6 runs (115 atoms): 2,733 to 3,621 s each on 4 vCPUs (AMD EPYC).", "r²SCAN relaxation of the glass in our DFT code, 6 runs (115 atoms): 91 to 997 s each on 16 vCPUs (AMD EPYC, Intel Xeon).", "levels of the glass in our DFT code, once with HSE06 and twice with dielectric-dependent PBE0, 6 runs (115 atoms): 231 to 349 s each on 16 vCPUs (AMD EPYC, Intel Xeon).", "melt and quench of the insulator on the channel with PET-MAD, 10 runs (265 atoms): 601 to 2,097 s each on 16 vCPUs (AMD EPYC, Intel Xeon).", "r²SCAN relaxation of the stack in our DFT code, 10 runs (265 atoms): 243 to 558 s each on 16 vCPUs (AMD EPYC, Intel Xeon)."]}